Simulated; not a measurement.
{"series": "Loss of iBu from Ge(iBu)Z3 as a radical, in the gas", "what_changes": "the ligand Z, which stays", "about": "These values are gathered from the members' own records, and the series may have further members that aren't given here. A pair of members is compared in the methods that have both. The methods disagree on it if two put it in opposite orders, each by more than any stated margin, and it's otherwise too close to tell if one is within that margin. Signs are counted likewise. A percentage is null where the mean size is within the margin. Agreement between methods doesn't show that they're right.", "quantities": [{"quantity": "the reaction's enthalpy at 298 K, in kJ/mol", "methods_and_checks": ["Single points, in Gaussian bases, on PBE0-D3(BJ) structures, with shared vibrational and spin–orbit terms. CCSD(T) is in a triple-zeta basis, with MP2's correction to quadruple zeta. A member may never have been made. The check that follows covers only the members that are marked as within it. On 36 measured main-group bond enthalpies (nearly all to H, halogens or alkyls, and none of them to Ga or In), ωB97M-V is off by a mean of 10 kJ/mol (3.1%), and passes the marks that were set beforehand."], "members": [{"member": "GeH3(iBu) (Z = H)", "note": "It's within the check.", "ωB97M-V": 311.7, "PBE0-D3(BJ)": 303.7, "r²SCAN-D4": 286.6, "ωB97M(2)": 320.7, "CCSD(T)": 317.4}, {"member": "GeMe3(iBu) (Z = Me)", "note": "It's within the check.", "ωB97M-V": 323.7, "PBE0-D3(BJ)": 311.7, "r²SCAN-D4": 294.9, "ωB97M(2)": 331.5, "CCSD(T)": 329.8}, {"member": "Ge(iBu)4 (Z = iBu, isobutyl)", "note": "It's within the check.", "ωB97M-V": 327.8, "PBE0-D3(BJ)": 311.7, "r²SCAN-D4": 293.5, "ωB97M(2)": 332.7}, {"member": "Ge(iBu)Cl3 (Z = Cl)", "note": "It's within the check.", "ωB97M-V": 321.2, "PBE0-D3(BJ)": 310.1, "r²SCAN-D4": 290.9, "ωB97M(2)": 333.5, "CCSD(T)": 333.0}], "agreement": {"margin": 4.0, "all methods": {"on_each_member's_sign": {"agree": 4, "disagree": 0}, "on_each_pair's_order": {"agree": 3, "disagree": 0, "too_close_to_tell": 3}}, "PBE0-D3(BJ) against ωB97M-V": {"on_each_member's_sign": {"agree": 4, "disagree": 0}, "on_each_pair's_order": {"agree": 3, "disagree": 0, "too_close_to_tell": 3}, "mean_difference": -11.8, "mean_absolute_difference_as_percent_of_the_mean_size": 3.7, "mean_absolute_difference_in_changes_between_members_as_percent_of_their_mean_size": 49.6}, "r²SCAN-D4 against ωB97M-V": {"on_each_member's_sign": {"agree": 4, "disagree": 0}, "on_each_pair's_order": {"agree": 3, "disagree": 0, "too_close_to_tell": 3}, "mean_difference": -29.6, "mean_absolute_difference_as_percent_of_the_mean_size": 9.2, "mean_absolute_difference_in_changes_between_members_as_percent_of_their_mean_size": 57.3}, "ωB97M(2) against ωB97M-V": {"on_each_member's_sign": {"agree": 4, "disagree": 0}, "on_each_pair's_order": {"agree": 3, "disagree": 0, "too_close_to_tell": 3}, "mean_difference": 8.5, "mean_absolute_difference_as_percent_of_the_mean_size": 2.6, "mean_absolute_difference_in_changes_between_members_as_percent_of_their_mean_size": 46.1}, "CCSD(T) against ωB97M-V": {"on_each_member's_sign": {"agree": 3, "disagree": 0}, "on_each_pair's_order": {"agree": 2, "disagree": 0, "too_close_to_tell": 1}, "mean_difference": 7.87, "mean_absolute_difference_as_percent_of_the_mean_size": 2.5, "mean_absolute_difference_in_changes_between_members_as_percent_of_their_mean_size": 50.8}}}, {"quantity": "the length of the bond that breaks, in Å", "methods_and_checks": ["Relaxed in PBE0-D3(BJ), in the DFT code. On 33 measured gas-phase bond lengths, PBE0-D3(BJ) is off by a mean of 0.009 Å (0.5%), and passes the marks that were set beforehand."], "members": [{"member": "GeH3(iBu) (Z = H)", "PBE0-D3(BJ)": 1.955}, {"member": "GeMe3(iBu) (Z = Me)", "PBE0-D3(BJ)": 1.965}, {"member": "Ge(iBu)4 (Z = iBu, isobutyl)", "PBE0-D3(BJ)": 1.971}, {"member": "Ge(iBu)Cl3 (Z = Cl)", "PBE0-D3(BJ)": 1.935}]}]}